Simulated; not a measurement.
{"formula": "CaMg2", "space_group": "P6_3/mmc", "property": "relaxed structure and ground state", "method": {"name": "LAK", "program": "VASP 6.6.1", "in_general": "The crystal is relaxed with density functional theory in VASP, a plane-wave PAW code, using LAK, a meta-GGA functional, with spin. DFT starts from a learned potential's guess (PET-MAD or PET-OMat) where that lies near the starting structure, and from the starting structure too where the guess goes far. A few collinear magnetic orders are tried wherever a moment survives, and the relaxation keeps the starting symmetry unless such an order lowers it. All this is at 0 K, for perfectly ordered crystals, without zero-point energy, spin–orbit coupling, a Hubbard U or long-range dispersion forces. VASP gives the energies, forces and stresses, and our own optimiser moves the atoms and the cell, with the stress corrected for the finite cutoff."}, "values": {"volume_Å3_per_atom": 28.05, "density_g_per_cm3": 1.75, "formation_energy_eV_per_atom": -0.129, "band_gap_eV": 0.0, "magnetic_order": "none"}, "structure": {"cell": {"a": 6.23, "c": 10.014}, "sites": [["Ca", "4f", "1/3", "2/3", 0.0618], ["Mg", "2a", 0, 0, 0], ["Mg", "6h", 0.8316, 0.6632, 0.25]], "relaxed_in": "LAK", "starting_structure": "a measured one from the Crystallography Open Database", "before_relaxation": {"space_group": "P6_3/mmc", "cell": {"a": 6.261, "c": 10.157}, "sites": [["Ca", "4f", "1/3", "2/3", 0.0619], ["Mg", "2a", 0, 0, 0], ["Mg", "6h", 0.8313, 0.6626, 0.25]]}}, "measured": ["Measured at an unlisted temperature: a = 6.261 Å and c = 10.157 Å (Amerioun et al., Inorganic Chemistry, 2003; COD 4313238). The relaxed volume is 2.4% smaller. In the measured cell, the relaxed fractional coordinates put every atom within 0.01 Å of its measured place."], "notes_on_the_results": {"notes": ["Relaxed CaMg₂: space group P6_3/mmc, 12 atoms in the primitive cell, 28.05 Å³ per atom, 1.75 g/cm³", "Neighbours: Ca has 12 Mg (3 at 3.59, 6 at 3.64 and 3 at 3.65 Å) and 4 Ca (1 at 3.77 and 3 at 3.80 Å). Mg1 has 6 Mg at 3.09 Å and 6 Ca at 3.65 Å [icosahedron]. Mg2 has 6 Mg (2 at 3.08, 2 at 3.09 and 2 at 3.15 Å) and 6 Ca (2 at 3.59 and 4 at 3.64 Å) [icosahedron].", "Formation energy: −0.129 eV per atom, from fcc Ca (space group Fm-3m) and hcp Mg (space group P6_3/mmc).", "Magnetism: no moments survive from a start with parallel spins.", "Band gap (LAK): none, so it is a metal. The density of states at the Fermi level, averaged over about 0.1 eV, is 0.46 per eV per atom."]}, "run_times": {"this_calculation": ["VASP, LAK single point, 2 runs (12 atoms): 2.6 min (18 k-points, spin-polarised, light settings) and 4.5 min (196 k-points) on 4 vCPUs (AMD EPYC).", "The learned potential PET-OMat, finite-difference Hessian to precondition DFT's relaxation, 2 runs (12 atoms): 7 to 11 s each on 4 vCPUs.", "VASP, LAK relaxation, 2 runs (12 atoms, 4 steps): 3.2 min (75 k-points) and 6.2 min (196 k-points) on 16 vCPUs.", "VASP, LAK single point with band energies (12 atoms, 196 k-points, bands at 60 k-points): 5.1 min on 16 vCPUs (AMD EPYC).", "Together these used 4.4 vCPU-hours."]}}